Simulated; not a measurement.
{"formula": "FeNiRh4Ga2", "space_group": "P4/mmm", "property": "band gap", "method": {"name": "HSE06, without phonons or spin–orbit coupling", "program": "dft", "known_error": "In our tests HSE06 closed several narrow gaps, of up to 0.3 eV, and an optical one of 0.75 eV. A zero can also be false where the real crystal has a lower symmetry."}, "notes": ["The remaining notes are on the crystal's structure and ground state.", "r²SCAN can give a metal moments that are too large, or that the real one lacks, and can choose the wrong order."], "values": {"band_gap_eV": 0.0}, "structure": {"cell": {"a": 4.205, "c": 5.963}, "sites": [["Fe", "1a", 0, 0, 0], ["Ni", "1d", 0.5, 0.5, 0.5], ["Rh", "4i", 0, 0.5, 0.2492], ["Ga", "1b", 0, 0, 0.5], ["Ga", "1c", 0.5, 0.5, 0]], "relaxed_in": "r²SCAN", "starting_structure": "a calculated one from the Open Quantum Materials Database"}, "ground_state": {"method": "r²SCAN", "program": "dft", "energy_above_hull_meV_per_atom": 0, "band_gap_eV": 0.0, "magnetic_order": "ferromagnetic"}, "notes_on_the_results": {"notes": ["Neither spin has a gap at the Fermi level in HSE06."]}, "run_times": {"this_property": ["HSE06 single point with band energies (8 atoms, 245 k-points, bands at 13 k-points, spin-polarised): 8.6 min on 16 vCPUs (AMD EPYC).", "HSE06 single point (8 atoms, 245 k-points, spin-polarised): 2.0 min on 16 vCPUs (AMD EPYC).", "Together these used 2.8 vCPU-hours."]}}